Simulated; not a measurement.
{"formula": "FeCl2", "space_group": "C2/m", "property": "Bader charges", "method": {"name": "r²SCAN+U+rVV10 (U = 2.5 eV on Fe), with Bader's analysis of the density", "program": "our DFT code", "known_error": "In our tests on over 100 crystals, our DFT code's and VASP's mean charges of an element differed by 0.01 e in the median, and by about 0.3 e at most, in perchlorates, where our DFT code's match a calculation with all the electrons."}, "notes": ["A Bader charge is not an oxidation state: in a salt it's usually smaller, and in an alloy it also counts how the atoms share the space.", "Our own script averages the atoms' charges, and gives any maximum of the density on a bond between two like atoms of a non-metal or metalloid to those atoms.", "The remaining notes are on the crystal's structure and ground state.", "In our tests on five chlorides and bromides, the gap in r²SCAN with a U was up to 1.5 eV too narrow.", "r²SCAN+U+rVV10 can choose the wrong magnetic order, or give one to a crystal that really has none.", "With a U, an order of the d orbitals can distort a crystal far more than it really does."], "caution": "The crystal's structure or ground state is in some doubt; see the notes after the results.", "values": {"mean_charges_e": {"Fe": 1.36, "Cl": -0.68}, "mean_basin_volumes_Å3": {"Fe": 10.7, "Cl": 27.0}}, "structure": {"cell": {"a": 6.283, "b": 3.543, "c": 6.211, "beta": 110.33}, "sites": [["Fe", "2a", 0, 0, 0], ["Cl", "4i", 0.2529, 0, 0.7629]], "relaxed_in": "r²SCAN+U+rVV10 (U = 2.5 eV on Fe)", "starting_structure": "a calculated one from the Materials Project"}, "ground_state": {"method": "r²SCAN+U+rVV10", "program": "our DFT code", "energy_above_hull_meV_per_atom": 0, "magnetic_order": "antiferromagnetic"}, "notes_on_the_results": {"notes": ["The remaining notes are on the crystal's structure and ground state.", "The crystal's relaxation began in space group R-3m with 3 atoms in the primitive cell, and didn't keep that symmetry.", "Learned potentials relaxed some other structures of this formula and put them higher, and DFT didn't calculate them, so one may still be lower."]}, "run_times": {"this_property": ["Our DFT code, r²SCAN+U+rVV10 single point with Bader charges (6 atoms, 324 k-points, spin-polarised): 14 s on 16 vCPUs (AMD EPYC)."]}}